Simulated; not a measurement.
{"formula": "YAuZn2", "space_group": "Cmcm", "property": "orbital make-up of the electronic states", "method": {"name": "r²SCAN, with Löwdin's projections of the states", "program": "our DFT code", "known_error": "In our tests on 61 crystals, our DFT code and VASP agreed within 0.05 eV on a centre and 1 point on a share nine times in ten, but another choice of orbitals often changes a share by 10 to 60% of itself, and typically moves a centre by 0.1 eV, or by 0.3 for an early metal's d and 0.7 for a metal's p."}, "notes": ["Our DFT code projects the states on free atoms' orbitals, made orthogonal by Löwdin's method, and our own script averages over energy, so counts and shares are approximate.", "A shell's centre is the mean energy of the middle 80% of its filled states, over all its element's atoms, and its marks are the means around their 10% and 90% points. Its count includes its share of the bonds, so a formally empty shell has one too.", "In our tests against measurement (in arXiv:1505.05245 and arXiv:2007.11150), r²SCAN put the d states of Zn and Cd 1.6 to 3.2 eV too high.", "Energies are from the Fermi level, and states are counted down to −12 eV, or −17 for Y 4d and Zn 3d. A shell may have gaps between its marks, so its centre is a mean and needn't be a level. Weight in a distant band can pull a mark far out, and the centre too.", "Densities of states are of both spins, and are converged to about 5%, except beside narrow peaks and in dips. Those at the Fermi level are averaged over about 0.1 eV, so beside a steep edge they take in its tail.", "The d shell of Y is wide enough to take in part of the neighbours' states, so its weight in the filled states and at the Fermi level can be too high.", "These states are calculated without spin–orbit coupling, which would split Au 5d."], "caution": "Some of these results are doubtful; see the notes after them.", "values": {"filled_shells": {"Y 4d": {"electrons_per_atom": 2.5, "centre_eV": -2.36, "lower_mark_eV": -6.4, "upper_mark_eV": -0.2}, "Au 5d": {"electrons_per_atom": 9.6, "centre_eV": -5.11, "lower_mark_eV": -6.5, "upper_mark_eV": -4.1}, "Zn 3d": {"electrons_per_atom": 10.0, "centre_eV": -7.41, "lower_mark_eV": -7.8, "upper_mark_eV": -6.7}}, "states_at_the_fermi_level_per_eV_per_atom": 0.59, "mean_states_per_eV_per_atom_in_ranges_from_the_fermi_level": {"−1.5 to 0 eV": 0.46, "−0.3 to 0 eV": 0.58, "0 to 0.3 eV": 0.66, "0 to 1.5 eV": 0.37}, "shares_at_the_fermi_level_percent": {"Y 4d": 51, "Au 5d": 3, "Zn 3d": 1, "the rest": 45}, "states_at_the_fermi_level_per_eV_per_atom_of_its_element": {"Y 4d": 1.21, "Au 5d": 0.07, "Zn 3d": 0.011}}, "structure": {"cell": {"a": 4.484, "b": 9.925, "c": 6.748}, "sites": [["Y", "4c", 0, 0.09, 0.25], ["Au", "4c", 0, 0.7934, 0.25], ["Zn", "8f", 0, 0.3782, 0.0602]], "relaxed_in": "r²SCAN", "starting_structure": "a calculated one from the Alexandria database"}, "ground_state": {"method": "r²SCAN", "program": "our DFT code", "energy_above_hull_meV_per_atom": 13, "magnetic_order": "none"}, "notes_on_the_results": {"notes": ["Within 1.5 eV of the Fermi level the density of states, per eV and atom and averaged over about 0.1 eV, is highest (0.68) at +0.20 eV. It stays above half of that from −1.08 to +0.47 eV. Within 1.5 eV of the Fermi level it is lowest (0.18) at +1.00 eV.", "The rest of the states lies in shells that aren't named, such as most elements' outer s, or in no orbital, as between the atoms. At the Fermi level it is so large that the named shells are a poor description. Most metals' empty p shells aren't projected on, so their neighbours' counts and shares take in part of that weight."]}, "run_times": {"this_property": ["Our DFT code, r²SCAN single point with density of states (8 atoms, 486 k-points, 2,560-point k-mesh for the density of states): 24 s on 16 vCPUs (AMD EPYC)."]}}